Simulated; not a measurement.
{"formula": "CaRhPtGa2", "space_group": "I-4m2", "property": "relaxed structure and formation energy", "method": {"name": "r²SCAN", "program": "our DFT code", "known_error": "On alloys and other crystals with few anions or none in our tests, it missed measured formation enthalpies by 0.05 eV per atom and volumes by 1.5% on average. Its competing phases and elements may have used any of our builds. Put on one zero, their energies agreed within 0.13 meV per atom in nine of ten, but about one magnetic run in fifty ended in another state."}, "notes": ["A learned potential took the relaxation's first steps, and DFT finished it. No distortion of lower symmetry was looked for, except any that an order of spins or orbitals brings, so the crystal may be unstable against one.", "The values with spin–orbit coupling rest on a further run, with no atom moved. All the others leave it out. In our tests on six compounds, our DFT code and VASP differed by 0.01 eV per atom on average in the coupling's effect on the formation energy.", "The hull is built from a list of measured and predicted phases of these elements, in the same method. Most of those were relaxed by a learned potential and then loosely by DFT, which in a few left the potential's cell as it was.", "In our tests the cohesive energies of 22 transition metals missed by 0.4 eV per atom on average, and a compound carries its elements' errors in proportion.", "The states at the Fermi level are averaged over about 0.1 eV.", "The formation energy is relative to fcc Ca, fcc Rh, fcc Pt and α-Ga.", "Our list of phases has no other structure of this formula, so none was compared."], "structure": {"cell": {"a": 4.183, "c": 10.429}, "sites": [["Ca", "2a", 0, 0, 0], ["Rh", "2c", 0, 0.5, 0.25], ["Pt", "2d", 0, 0.5, 0.75], ["Ga", "4e", 0, 0, 0.3765]], "relaxed_in": "r²SCAN", "before_relaxation": {"source": "a calculated one from the Alexandria database", "space_group": "I-4m2", "cell": {"a": 4.213, "c": 10.543}, "sites": [["Ca", "2a", 0, 0, 0], ["Rh", "2c", 0, 0.5, 0.25], ["Pt", "2d", 0, 0.5, 0.75], ["Ga", "4e", 0, 0, 0.3776]]}}, "values": {"formation_energy_eV_per_atom": -0.854, "energy_above_hull_meV_per_atom": 31, "cohesive_energy_eV_per_atom": 4.63, "band_gap_eV": 0.0, "states_at_fermi_level_per_eV_per_atom": 0.37, "unenhanced_sommerfeld_coefficient_mJ_per_K2_per_mol_of_atoms": 0.88, "density_g_per_cm3": 8.69, "volume_Å3_per_atom": 18.25, "magnetic_order": "none", "formation_energy_with_spin_orbit_eV_per_atom": -0.842, "band_gap_with_spin_orbit_eV": 0.0, "states_at_fermi_level_with_spin_orbit_per_eV_per_atom": 0.38, "dimensions_of_bonding": 3, "is_polar": false, "nearest_neighbours_Å": {"Pt–Ga": 2.47, "Rh–Ga": 2.47, "Ca–Ga": 3.23}, "neighbours": {"Ca": "8 Ga at 3.23 Å, 4 Rh at 3.34 Å and 4 Pt at 3.34 Å", "Rh": "4 Ga at 2.47 Å, 4 Pt at 2.96 Å and 4 Ca at 3.34 Å [distorted cuboctahedron]", "Pt": "4 Ga at 2.47 Å, 4 Rh at 2.96 Å and 4 Ca at 3.34 Å [distorted cuboctahedron]", "Ga": "2 Rh at 2.47 Å, 2 Pt at 2.47 Å, 1 Ga at 2.58 Å and 4 Ca at 3.23 Å"}, "lowest_mixture_of_other_formulas": [{"formula": "CaPtGa", "space_group": "Pnma", "share_of_atoms": 0.6, "formation_energy_eV_per_atom": -0.989, "structure_is_from": "the Materials Project"}, {"formula": "RhGa", "space_group": "Pm-3m", "share_of_atoms": 0.4, "formation_energy_eV_per_atom": -0.727, "structure_is_from": "the Materials Project"}], "energy_above_that_mixture_meV_per_atom": 31}, "notes_on_the_results": {"notes": ["No lower state came from starting with parallel or opposed spins."]}, "run_times": {"relaxation_and_ground_state": ["The learned potential PET-MAD, first guess at the structure, which DFT may not use (5 atoms): 9 s on 4 vCPUs (AMD EPYC).", "Our DFT code, r²SCAN single point, 10 runs: from 11 s (5 atoms, 400 k-points, light settings) to 58 s (10 atoms, 200 k-points, spin-polarised, light settings) on 4 vCPUs (Intel Xeon), summing to 3.7 min.", "Our DFT code, r²SCAN single point (10 atoms, 288 k-points, spin-polarised, light settings): 47 s on 16 vCPUs (Intel Xeon).", "Our DFT code, r²SCAN relaxation, 2 runs (5 atoms): 19 s (400 k-points, 5 steps) and 36 s (972 k-points, 4 steps) on 4 vCPUs (Intel Xeon).", "Our DFT code, r²SCAN single point with band energies (5 atoms, 512 k-points, bands at 210 k-points): 32 s on 4 vCPUs (Intel Xeon).", "Our DFT code, r²SCAN single point with density of states (5 atoms, 243 k-points, 1,944-point k-mesh for the density of states): 20 s on 4 vCPUs (Intel Xeon).", "Our DFT code, r²SCAN+SOC single point with density of states (5 atoms, 243 k-points, 1,944-point k-mesh for the density of states): 31 s on 16 vCPUs (Intel Xeon).", "Together these used 43 vCPU-minutes."]}}